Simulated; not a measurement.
{"formula": "La2MnSbO7", "space_group": "Imma", "property": "effective masses", "method": {"name": "r²SCAN+U without spin–orbit coupling or phonons, as the bare bands' conductivity masses, averaged over each edge's carriers at 300 K", "program": "The DFT code and BoltzTraP2 26.3.1", "known_error": "We have no test on magnets, whose masses depend strongly on the functional and the U."}, "notes": ["A carrier's mass is the harmonic mean over directions.", "The distance to the next band is the least at one k-point, among the states within 0.1 eV of the edge.", "A density-of-states mass is that of one band with both spins which would hold as many carriers.", "The moments are held in their order, which a real crystal may have lost at 300 K. Another order, even of nearly the same energy, can halve or double a heavy mass.", "These masses can depend strongly on the U, and with the same U two codes differed by a quarter in one of our tests. Real carriers in such a crystal may hop as small polarons, which are left out.", "The remaining notes are on the crystal's structure and ground state.", "In our tests on oxides, the gap in r²SCAN with a U missed measured ones by 0.5 eV on average, and was about as often too wide as too narrow.", "r²SCAN+U can choose the wrong magnetic order, or give one to a crystal that really has none."], "caution": "Some of these results are doubtful; see the notes after them.", "structure": {"cell": {"a": 7.314, "b": 7.611, "c": 10.661}, "sites": [["La", "4a", 0, 0, 0], ["La", "4c", 0.25, 0.25, 0.25], ["Mn", "4d", 0.25, 0.25, 0.75], ["Sb", "4b", 0, 0, 0.5], ["O", "4e", 0, 0.25, 0.1223], ["O", "4e", 0, 0.25, 0.4304], ["O", "4e", 0, 0.25, 0.822], ["O", "16j", 0.1986, 0.0387, 0.6237]], "relaxed_in": "r²SCAN+U (U = 1.7 eV on Mn)", "starting_structure": "a guess, made by putting other elements into another crystal's structure, and relaxing or resizing it with learned potentials"}, "values": {"electron_mass_mₑ": 1.1, "electron_masses_by_direction_mₑ": {"along c": 0.98, "along a": 0.99, "along b": 1.2}, "electron_density_of_states_mass_mₑ": 0.64, "effective_density_of_conduction_states_at_300_K_per_cm3": 1.3e+19, "conduction_bottom_at": "Γ", "distance_to_the_next_conduction_band_of_its_spin_eV": 1.59, "distance_to_the_conduction_bottom_of_the_other_spin_eV": 2.08, "hole_mass_mₑ": 1.8, "hole_masses_by_direction_mₑ": {"along c": 0.77, "along a": 5.4, "along b": 5.5}, "hole_density_of_states_mass_mₑ": 2.2, "effective_density_of_valence_states_at_300_K_per_cm3": 8.4e+19, "valence_top_at": "Γ", "distance_to_the_next_valence_band_of_its_spin_eV": 0.36, "distance_to_the_valence_top_of_the_other_spin_eV": 1.5}, "ground_state": {"method": "r²SCAN+U", "program": "dft", "energy_above_hull_meV_per_atom": 28, "magnetic_order": "ferromagnetic", "kind_of_order_is_decided_in_this_method": false}, "notes_on_the_results": {"notes": ["The gap of these bands, 0.20 eV, is well under HSE06's, 1.49, but HSE06 can overstate the gaps of such compounds, so either may be the nearer.", "The real crystal may be a metal, without these band edges.", "The remaining notes are on the crystal's structure and ground state.", "The magnetic order is undecided, since the lowest states are too close to rank with confidence.", "The gap depends on the order: in r²SCAN+U and on the same k-points, another state, with opposed spins and no net moment, has a gap that is 0.33 eV wider."]}, "run_times": {"this_property": ["r²SCAN+U single point with band energies, 5 runs (22 atoms, 128 k-points, spin-polarised): from 25 s (bands at 38 k-points) to 2.1 min (bands at 320 k-points) on 16 vCPUs (AMD EPYC), summing to 6.3 min.", "BoltzTraP2, band interpolation and Boltzmann transport (22 atoms, 3 bands, 504 irreducible k-points): 5 s on 4 vCPUs (AMD EPYC).", "Together these used 1.7 vCPU-hours."]}}